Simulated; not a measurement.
{"formula": "TlSe", "space_group": "I4/mcm", "property": "relaxed structure and ground state", "method": {"name": "r²SCAN", "program": "ABINIT 10.8.3", "in_general": "The crystal is relaxed with density functional theory in ABINIT, a plane-wave PAW code, using r²SCAN, a meta-GGA functional, with spin. DFT starts from a learned potential's guess (PET-MAD or PET-OMat) where that lies near the starting structure, and from the starting structure too where the guess goes far. A few collinear magnetic orders are tried wherever a moment survives, and the relaxation keeps the starting symmetry unless such an order lowers it. All this is at 0 K, for perfectly ordered crystals, without zero-point energy, spin–orbit coupling, a Hubbard U or long-range dispersion forces. ABINIT's PAW files are the JTH set, which was made with PBE.", "caveats": ["Spin–orbit coupling, which is left out, may narrow or close this gap. In our tests on 202 insulators with thallium, pooled over methods from PBE and r²SCAN to hybrids and G₀W₀, it took 0.15 eV off the gap in the median, and up to 1.0."]}, "values": {"volume_Å3_per_atom": 29.4, "density_g_per_cm3": 8.0, "formation_energy_eV_per_atom": -0.375, "band_gap_eV": 0.36, "least_direct_gap_eV": 0.97, "magnetic_order": "none"}, "structure": {"cell": {"a": 8.146, "c": 7.087}, "sites": [["Tl", "4a", 0, 0, 0.25], ["Tl", "4b", 0, 0.5, 0.25], ["Se", "8h", 0.1772, 0.6772, 0]], "relaxed_in": "r²SCAN", "starting_structure": "a measured one from the Crystallography Open Database", "before_relaxation": {"space_group": "I4/mcm", "cell": {"a": 8.02, "c": 6.971}, "sites": [["Tl", "4a", 0, 0, 0.25], ["Tl", "4b", 0, 0.5, 0.25], ["Se", "8h", 0.1784, 0.6784, 0]]}}, "measured": ["Measured at an unlisted temperature: a = 8.020 Å and c = 6.971 Å (Bradtmöller et al., Zeitschrift für anorganische und allgemeine Chemie 620, 1073, 1994; COD 1523293). The relaxed volume is 4.9% larger. In the measured cell, the relaxed fractional coordinates put every atom within 0.02 Å of its measured place."], "notes_on_the_results": {"notes": ["Relaxed TlSe: space group I4/mcm, 8 atoms in the primitive cell, 29.40 Å³ per atom, 8.00 g/cm³", "Neighbours: Tl1 has 8 Se at 3.48 Å and 2 Tl at 3.54 Å. Tl2 has 4 Se at 2.70 Å [TlSe₄ tetrahedron, angles 98 to 115°]. Se has 6 Tl (2 at 2.70 and 4 at 3.48 Å, the nearest two 82° apart).", "Formation energy: −0.375 eV per atom, from hcp Tl (space group P6_3/mmc) and trigonal Se (space group P3_121).", "Magnetism: no moments survive from a start with parallel spins.", "Band gap (r²SCAN): 0.36 eV, indirect, from the zone-boundary point k = (1, 0, 0) to a point near k = (0.5, 0.5, 0.26). The least direct gap is 0.97 eV, at a point near k = (0, 0, 0.85). Spin–orbit coupling, which is left out, may narrow or close this gap. In our tests on 202 insulators with thallium, pooled over methods from PBE and r²SCAN to hybrids and G₀W₀, it took 0.15 eV off the gap in the median, and up to 1.0. Here k is in the reciprocal axes of the conventional cell."]}, "run_times": {"this_calculation": ["ABINIT, r²SCAN single point (8 atoms, 3×3×3 k-mesh, spin-polarised, light settings): 2.0 min on 16 vCPUs (AMD EPYC).", "The learned potential PET-OMat, finite-difference Hessian to precondition DFT's relaxation, 2 runs (8 atoms): 11 to 12 s each on 4 vCPUs.", "ABINIT, r²SCAN relaxation, 2 runs (8 atoms): 4.9 min (3×3×3 k-mesh, 4 steps) and 7.8 min (5×5×5 k-mesh, 3 steps) on 16 vCPUs (AMD EPYC).", "ABINIT, r²SCAN single point with band energies (8 atoms, 5×5×5 k-mesh, bands at 114 k-points): 4.2 min on 16 vCPUs (AMD EPYC).", "Together these used 5.0 vCPU-hours."]}}